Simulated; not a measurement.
{"formula": "SrEuAuSb", "space_group": "F-43m", "property": "magnetic ground state among collinear orders", "method": {"name": "r²SCAN+rVV10", "program": "dft", "known_error": "On compounds whose moments are Eu's in our tests, it told rightly whether a magnet has a net moment or is an antiferromagnet in 40 of 65, gave a net moment to 25 of the 51 antiferromagnets, and gave moments to all 6 that have no magnetic order. Its competing phases and elements may have used any of our builds. Put on one zero, their energies agreed within 0.13 meV per atom in nine of ten, but about one magnetic run in fifty ended in another state."}, "notes": ["The moments are spins alone, and a site's is that within a sphere whose radius is about 0.4 of its atom's shortest bond.", "The values with spin–orbit coupling rest on a further run, with no atom moved and the spins started along c. All the others leave it out.", "r²SCAN can make the volume of a compound of divalent Eu 5% too small.", "r²SCAN puts europium's filled 4f states too high, so the real gap may be much wider than r²SCAN's.", "The ground state's two gaps alone don't show whether spin–orbit coupling has inverted the bands."], "caution": "Some of these results are doubtful; see the notes after them.", "structure": {"cell": {"a": 7.739}, "sites": [["Sr", "4a", 0, 0, 0], ["Eu", "4b", 0.5, 0.5, 0.5], ["Au", "4c", 0.25, 0.25, 0.25], ["Sb", "4d", 0.75, 0.75, 0.75]], "relaxed_in": "r²SCAN+rVV10", "starting_structure": "a calculated one from the Alexandria database"}, "values": {"magnetic_order": "ferromagnetic", "kind_of_order_is_decided_in_this_method": true, "net_moment_μB_per_formula_unit": 7.0, "magnetisation_T": 0.7, "site_moments_μB": {"Eu": 6.9, "Sb": -0.06}, "with_spin_orbit": {"sizes_of_spin_moments_μB": {"Eu": 6.86}, "net_spin_moment_μB_per_formula_unit": 6.97}, "without_it_on_the_same_k_points": {"sizes_of_spin_moments_μB": {"Eu": 6.9}, "net_spin_moment_μB_per_formula_unit": 7.0}, "list_of_orders": [{"order": "parallel spins", "energy_meV_per_magnetic_atom": 0}, {"order": "spins opposed in 1/4 of the Eu–Eu pairs at 5.47 Å", "energy_meV_per_magnetic_atom": 6.0}, {"order": "spins opposed in 2/3 of the Eu–Eu pairs at 5.47 Å", "energy_meV_per_magnetic_atom": 8.4}, {"order": "spins opposed in half of the Eu–Eu pairs at 5.47 Å", "energy_meV_per_magnetic_atom": 9.4}]}, "ground_state": {"method": "r²SCAN+rVV10", "program": "dft", "energy_above_hull_meV_per_atom": 41}, "notes_on_the_results": {"notes": ["By their coarse meshes of k-points, the list's energies can be several meV off.", "This is the lowest state found from four collinear starts. The list's distances and energies, per Eu, are from rougher runs with fewer k-points, on the structure relaxed from parallel spins. With the full k-points, and relaxed only where that promised a gain, the best other state of short period (spins opposed in 2/3 of the pairs at 5.47 Å) lies 7.2 meV per Eu higher. An order that turns over less often, as with two layers up and two down, or unevenly, as with one spin in four, lies closer to parallel spins, at +6.0 meV per Eu in the rougher runs, but isn't counted as the best other state."]}}